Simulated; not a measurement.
{"formula": "Pd14SbAs", "space_group": "Amm2", "property": "Bader charges", "method": {"name": "r²SCAN, with Bader's analysis of the density", "program": "our DFT code", "known_error": "In our tests on over 100 crystals, our DFT code's and VASP's mean charges of an element differed by 0.01 e in the median, and by about 0.3 e at most, in perchlorates, where our DFT code's match a calculation with all the electrons."}, "notes": ["Sites are numbered by element in the order of the structure's list, and are given only where an element's atoms differ by 0.05 e or more.", "A Bader charge is not an oxidation state: in a salt it's usually smaller, and in an alloy it also counts how the atoms share the space.", "Our own script averages the atoms' charges, and gives any maximum of the density on a bond between two like atoms of a non-metal or metalloid to those atoms.", "Electrons between the atoms, as in an electride, count as an atom's unless the density has a maximum there.", "The values leave out spin–orbit coupling."], "values": {"mean_charges_e": {"Pd": -0.07, "Sb": 0.76, "As": 0.21}, "charges_of_unlike_sites_e": {"Pd1": -0.04, "Pd2": -0.05, "Pd3": -0.06, "Pd4": -0.08, "Pd5": -0.04, "Pd6": -0.1, "Pd7": -0.08}, "mean_basin_volumes_Å3": {"Pd": 15.3, "Sb": 16.0, "As": 14.8}}, "structure": {"cell": {"a": 7.43, "b": 8.142, "c": 8.097}, "sites": [["Pd", "2a", 0, 0, 0], ["Pd", "2a", 0, 0, 0.4742], ["Pd", "4c", 0.2266, 0, 0.7349], ["Pd", "4c", 0.2824, 0, 0.2447], ["Pd", "4d", 0, 0.2397, 0.2358], ["Pd", "4e", 0.5, 0.2219, 0.7288], ["Pd", "8f", 0.2535, 0.2498, 0.4844], ["Sb", "2b", 0.5, 0, 0.9796], ["As", "2b", 0.5, 0, 0.4973]], "relaxed_in": "r²SCAN", "starting_structure": "a calculated one from the Alexandria database"}, "ground_state": {"method": "r²SCAN", "program": "our DFT code", "energy_above_hull_meV_per_atom": 60, "magnetic_order": "none"}, "run_times": {"this_property": ["Our DFT code, r²SCAN single point with Bader charges (16 atoms, 864 k-points): 2.4 min on 16 vCPUs (Intel Xeon)."]}}